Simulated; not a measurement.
{"formula": "K6Na3GaSb4", "space_group": "P6_3/mmc", "property": "point defect", "of": {"defect": "Ba on K's site"}, "method": {"name": "r²SCAN+rVV10 supercell at one k-point, searched from several starting structures in PBEsol, corrected for its size, and set against HSE06's band edges", "program": "VASP 6.6.1, with our DFT code for the band edges and the permittivity, and pydefect 0.10.1 for the correction"}, "notes": ["Charges from +1 to −3 were calculated, in a supercell of 56 atoms whose images lie 10.1 Å apart. There, at one mean-value k-point, away from Γ, VASP relaxed 20 defect structures with PBEsol, and then, with r²SCAN+rVV10, the best at each charge that the defect held. A relaxation stops, often at its first step in the second functional, once it is predicted to gain under 4 meV more in the first or 8 meV in the second, and that gain is counted. One that runs out of steps may have up to 50 meV left. The size correction (after Kumagai and Oba) uses a static permittivity of 9.8 to 12.2 by axis.", "Only the nearest neighbours are listed, so longer bonds may be left out.", "The remaining notes are on the crystal's structure and ground state.", "Without spin–orbit coupling, a narrow gap in r²SCAN+rVV10 of a compound of Sb, Te, Hg or Tl can be too wide as well as too narrow."], "caution": "Some of these results are doubtful; see the notes after them.", "structure": {"cell": {"a": 10.103, "c": 10.422}, "sites": [["K", "12k", 0.208, 0.416, 0.5384], ["Na", "6h", 0.1153, 0.2306, 0.25], ["Ga", "2c", "1/3", "2/3", 0.25], ["Sb", "2a", 0, 0, 0], ["Sb", "6h", 0.482, 0.964, 0.25]], "relaxed_in": "r²SCAN+rVV10", "starting_structure": "a calculated one from the Materials Project"}, "values": {"host_band_gap_eV": 1.38, "stable_charges": [1, 0], "further_charges_may_be_stable": true, "transition_levels": [{"charges": "+1/0", "above_valence_band_eV": null, "below_conduction_band_eV": null}], "formation_energy_with_fermi_level_at_valence_band_top_eV": {"+1": -0.27, "0": null, "-1": 2.33, "-2": 4.0}, "formation_energy_with_fermi_level_in_mid_gap_eV": 0.42, "growth_for_these_energies": {"favours_the_defect": "most", "chemical_potentials_from_elements_at_0_K_eV": {"Ba": -1.61, "K": -0.36}, "in_equilibrium_with": ["solid K₂NaSb (structure by analogy)", "solid BaGa₄ from the Materials Project", "solid KBaSb from OQMD", "solid NaBaSb (structure by analogy)"]}, "unpaired_electrons": {"+1": 0, "0": 1}}, "ground_state": {"method": "r²SCAN+rVV10", "program": "our DFT code", "energy_above_hull_meV_per_atom": 0, "magnetic_order": "none"}, "notes_on_the_results": {"notes": ["Aligned by the mean electrostatic potential, HSE06's valence-band top lies 0.16 eV below r²SCAN+rVV10's, and its conduction-band bottom 0.11 eV above r²SCAN+rVV10's, whose gap is 1.11 eV with the supercell's settings. These values leave out spin–orbit coupling, which narrows the ground state's gap by 0.07 eV. Unless it is said below, a deep level stays put while those edges move, so its depth changes by that edge's shift.", "It isn't known whether the defect can turn negative.", "At a charge of +1, it has 5 Sb at 3.50 to 3.80 Å, 3 Na at 3.52 to 3.91 Å, 1 Ga at 3.74 Å and 5 K at 3.78 to 4.48 Å, where K had 3 Na at 3.42 to 3.85 Å, 5 Sb at 3.61 to 3.86 Å, 1 Ga at 3.72 Å and 5 K at 3.73 to 4.41 Å. At a charge of 0 the defect has the localised electron. 27% of its orbital is on one Ga, with 31% in all on three Sb and 6% on one K, up to 5.7 Å away. The Ga's 3 bonds to Sb, of 2.60 to 2.62 Å, lengthen by 0.08 Å. The Ga moves 0.39 Å out of the plane of those three.", "The following capture's numbers are only for information, and aren't settled, since the energy of one of its two charges isn't. At a charge of 0 the defect can capture a hole from the valence-band top, which frees 1.04 eV. The atoms then move, by 4.0 amu^½ Å in mass-weighted distance, and give 0.40 eV to phonons, so the emission peaks at 0.64 eV. Of that relaxation, 0.03 eV is the correction for the cell's size, mostly for the ions' polarisation beyond it. The motion and its forces are only those within the cell. By the forces that set off that motion, the phonons' mean energy is 16 meV, and so the Huang–Rhys factor is 25. That makes the band 0.19 eV wide at half its height in the cold, and 0.35 eV at 300 K. The two states' parabolas cross 0.25 eV up, which is the classical barrier to capture without light. Any error in HSE06's gap passes into these energies.", "At a charge of 0 the electron is loosely trapped. In our tests such ones came out up to 1.1 eV deeper than in HSE06, so that charge's energy and levels aren't settled.", "These numbers aren't settled, and are only for information. With the Fermi level at the valence-band top, the formation energy came out at 0.78 eV at a charge of 0. A localised carrier's energy is from an orbital of the distorted cell without it, and moves with its band edge from r²SCAN to HSE06. Counted from the valence-band top, the runs put the level (+1/0) at 1.04 eV.", "With the Fermi level less than 0.27 eV above the valence-band top its energy is below zero, so it would form until it had pushed the Fermi level back."], "on_the_method": {"known_error": "Twenty donors' levels were 0.15 eV from measured ones on average, but the seven deeper than 0.1 eV were 0.4 off and the worst 1.4; formation energies were 0.5 eV off for Schottky and Frenkel pairs, nearly all in halides, and a like calculation of neutral oxygen vacancies was 0.8 eV off."}}, "run_times": {"this_property": ["Our DFT code, r²SCAN single point (28 atoms, 3×3×3 k-mesh): 24 s on 4 vCPUs (AMD EPYC).", "Our DFT code, r²SCAN single point (28 atoms, 4×4×4 k-mesh): 7 s on 16 vCPUs (AMD EPYC).", "Our DFT code, r²SCAN single point with band energies, 3 runs (28 atoms, 3×3×3 k-mesh): from 12 s (bands at 6 k-points) to 18 s (bands at 18 k-points) on 16 vCPUs (AMD EPYC), summing to 45 s.", "Our DFT code, r²SCAN single point with band energies (28 atoms, 3×3×3 k-mesh, bands at 4 k-points): 36 s on 4 vCPUs (AMD EPYC).", "Our DFT code, HSE06 single point with band energies (28 atoms, 2×2×2 k-mesh, bands at 1 k-point): 2.2 min on 32 vCPUs (AMD EPYC).", "Our DFT code, r²SCAN DFPT Γ-point phonons, permittivity and Born charges with their ground state (28 atoms, 3×3×3 k-mesh, 4×4×4 k-mesh for the density and further k-points of its own for the field's response): 5.2 min on 16 vCPUs (AMD EPYC).", "pydefect, finite-size charge corrections, 29 runs: 2 to 4 s each on 4 vCPUs (AMD EPYC), summing to 74 s.", "Its runs, timed or not, include those on the perfect crystal, and any on an element, but not those behind its hull of competing phases."]}}